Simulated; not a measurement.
{"material": "amorphous La₀.₉Hf₀.₁O₁.₅₅ on Si", "family": "amorphous insulators on silicon, germanium and other cubic channels", "design": {"channel": "Si", "host": "La", "guest": "Hf", "share": 0.1, "nitrogen": 0}, "what": "one periodic stack of amorphous La₀.₉Hf₀.₁O₁.₅₅ and Si(001), with two interfaces", "formula": "Hf4La36O78Si88", "method": "A stack is periodic, with two abrupt interfaces on Si(001), and has no native oxide, interlayer, hydrogen or fixed charge. The insulator has just enough extra anions to take the electrons of the faces' cut bonds. The insulator was melted and quenched between the faces by the learned potential PET-MAD, with every mass set to 25 u, under restraints that keep the channel whole, its back bonds free of anions, the anions apart and the film unpolarised. Then r²SCAN relaxed it for up to about eight steps at one k-point, with the channel's inner planes held, and lined up the two sides by the potentials at their atoms. The insulator's edges are medians over 6 cells of the glass alone, which PET-MAD quenched and r²SCAN relaxed. They are from PBE0 with 1/ε∞ of exact exchange, in one snapshot of PET-MAD's zero-point and 300 K vibrations. The channel's edges are HSE06's at r²SCAN's lattice, with the valence edge raised as spin–orbit coupling raises r²SCAN's. The code is our DFT code, but for the channel's lattice and spin–orbit shift and the glass's ε∞, which are VASP's.", "check_against_measurements": {"summary": "This method failed its check, against internal photoemission from one group on 12 channels and photoemission from seven groups on silicon. Between channels, a change in the insulator's conduction edge over the channel's valence edge was 0.68 eV off (root mean square), where 0.5 was allowed and predicting no change gives 0.70. A change of insulator was 0.69 eV off for electrons, against 0.64, and 0.87 for holes, against 0.92. Without silica, both were about twice as far off as predicting no change. Against internal photoemission, the conduction edges of insulators other than silica lay 0.5 eV too low on silicon, on average, and 0.5 eV too high on germanium. Barriers for holes were 0.7 eV too high on average, and Al₂O₃'s and HfO₂'s on silicon 0.9 to 2.3 eV too high. Nine of the alloy channels weren't compared, SiGe among them. The channel's gap, which the barrier for electrons subtracts, is unchecked, as are the density, the permittivity and the bonds.", "properties": {}}, "caveats": ["The potential feels no long-range field, and it sets where the ions near the interface end up, and so the interface's dipole. Melting eight pairs again in r²SCAN moved their mean barriers by up to 0.7 eV, and the standard errors leave that out.", "A stack has a gap if r²SCAN gives it over 0.3 eV at its one k-point. The others are averaged in, and the mean is unsound if they are the majority.", "By our own rule, a cell is partly crystallised if its cations' strongest Bragg peak is over half a perfect crystal's. Glassy ones have 0.15 to 0.4 of it, and some lie between.", "The hybrid's gaps of these glasses can miss those of real films by about 2 eV either way. Silica's is 9.9 eV against a measured 8.9 (Afanas'ev and Stesmans, 2000)."], "against_photoemission": "This very pair wasn't compared. In the check's AlLaO₃ on Si, the insulator's conduction edge over the channel's valence edge is within 0.1 eV of one group's measured value, and the barrier for holes is 0.36 eV above what follows from that group's gap of the insulator. In the check's LaLuO₃ on Si, the insulator's conduction edge over the channel's valence edge is 0.12 eV below one group's measured value, and the barrier for holes is 0.21 eV above what follows from that group's gap of the insulator. In the check's LaScO₃ on Si, the insulator's conduction edge over the channel's valence edge is 0.18 eV below one group's measured value, and the barrier for holes is within 0.1 eV of what follows from that group's gap of the insulator. This design may miss by another amount.", "this_stack": {"electron_barrier_ev": 1.558, "hole_barrier_ev": 2.481, "r2scan_gap_at_one_k_point_ev": 0.565}, "mean_of_all_stacks": {"electron_barrier_ev": 1.825, "hole_barrier_ev": 2.216, "percent_with_a_gap": 100.0}, "partly_crystallised": false, "strongest_bragg_peak_of_the_cations": 0.407, "mean_atom_of_the_channel_faces": {"bonds_to_insulator_anions": 2.062, "bonds_to_insulator_cations": 0.0, "bonds_along_the_face": 0.0, "share_with_under_four_bonds": 0.0}, "largest_force_left_ev_angstrom": 0.533, "quench_ps": 13.8, "structure_from_learned_potential": {"lattice_angstrom": [[10.88, 0.0, 0.0], [0.0, 10.88, 0.0], [0.0, 0.0, 32.376]], "sites_fractional": [["Si", 0.9753, 0.98, 0.4243], ["Si", 0.2724, 0.2743, 0.417], ["Si", 0.0276, 0.5195, 0.4203], ["Si", 0.2329, 0.7203, 0.4146], ["Si", 0.5326, 0.0109, 0.422], ["Si", 0.723, 0.231, 0.4462], ["Si", 0.4804, 0.4745, 0.4149], ["Si", 0.7671, 0.776, 0.4189], ["Si", 0.1276, 0.3776, 0.3765], ["Si", 0.3827, 0.1222, 0.3798], ["Si", 0.1192, 0.8736, 0.3792], ["Si", 0.3733, 0.6159, 0.3736], ["Si", 0.6377, 0.3633, 0.3824], ["Si", 0.8698, 0.1364, 0.3857], ["Si", 0.6312, 0.8793, 0.3757], ["Si", 0.8766, 0.625, 0.3803], ["Si", 0.9968, 0.2469, 0.3383], ["Si", 0.2502, 0.9992, 0.3378], ["Si", 0.9982, 0.7493, 0.3361], ["Si", 0.2477, 0.4974, 0.3329], ["Si", 0.5064, 0.2507, 0.3373], ["Si", 0.7577, 0.0097, 0.337], ["Si", 0.5008, 0.7509, 0.336], ["Si", 0.7495, 0.4978, 0.3381], ["Si", 0.125, 0.125, 0.294], ["Si", 0.375, 0.375, 0.294], ["Si", 0.125, 0.625, 0.294], ["Si", 0.375, 0.875, 0.294], ["Si", 0.625, 0.125, 0.294], ["Si", 0.875, 0.375, 0.294], ["Si", 0.625, 0.625, 0.294], ["Si", 0.875, 0.875, 0.294], ["Si", 0.0, 0.0, 0.252], ["Si", 0.25, 0.25, 0.252], ["Si", 0.0, 0.5, 0.252], ["Si", 0.25, 0.75, 0.252], ["Si", 0.5, 0.0, 0.252], ["Si", 0.75, 0.25, 0.252], ["Si", 0.5, 0.5, 0.252], ["Si", 0.75, 0.75, 0.252], ["Si", 0.125, 0.375, 0.21], ["Si", 0.375, 0.125, 0.21], ["Si", 0.125, 0.875, 0.21], ["Si", 0.375, 0.625, 0.21], ["Si", 0.625, 0.375, 0.21], ["Si", 0.875, 0.125, 0.21], ["Si", 0.625, 0.875, 0.21], ["Si", 0.875, 0.625, 0.21], ["Si", 0.0, 0.25, 0.168], ["Si", 0.25, 0.0, 0.168], ["Si", 0.0, 0.75, 0.168], ["Si", 0.25, 0.5, 0.168], ["Si", 0.5, 0.25, 0.168], ["Si", 0.75, 0.0, 0.168], ["Si", 0.5, 0.75, 0.168], ["Si", 0.75, 0.5, 0.168], ["Si", 0.125, 0.125, 0.126], ["Si", 0.375, 0.375, 0.126], ["Si", 0.125, 0.625, 0.126], ["Si", 0.375, 0.875, 0.126], ["Si", 0.625, 0.125, 0.126], ["Si", 0.875, 0.375, 0.126], ["Si", 0.625, 0.625, 0.126], ["Si", 0.875, 0.875, 0.126], ["Si", 0.0032, 0.9981, 0.0831], ["Si", 0.2492, 0.25, 0.0835], ["Si", 0.9966, 0.5023, 0.0853], ["Si", 0.2529, 0.7471, 0.0836], ["Si", 0.4984, 0.0004, 0.0837], ["Si", 0.7506, 0.2514, 0.0849], ["Si", 0.4981, 0.5027, 0.082], ["Si", 0.7484, 0.7496, 0.0835], ["Si", 0.1179, 0.3753, 0.0443], ["Si", 0.3749, 0.1271, 0.0407], ["Si", 0.1306, 0.8723, 0.0412], ["Si", 0.3689, 0.6216, 0.0376], ["Si", 0.6332, 0.3814, 0.0421], ["Si", 0.8755, 0.1257, 0.0431], ["Si", 0.6179, 0.8685, 0.0416], ["Si", 0.8758, 0.6269, 0.0419], ["Si", 0.9806, 0.2678, 0.0009], ["Si", 0.2721, 0.9792, 0.9989], ["Si", 0.0177, 0.7331, 0.0002], ["Si", 0.2134, 0.5135, 0.9992], ["Si", 0.5261, 0.2384, 0.0032], ["Si", 0.7299, 0.0165, 0.0052], ["Si", 0.4773, 0.7641, 0.9959], ["Si", 0.7762, 0.4844, 0.9981], ["O", 0.3159, 0.7838, 0.4494], ["La", 0.021, 0.2446, 0.4984], ["O", 0.9131, 0.85, 0.6078], ["O", 0.4646, 0.498, 0.8139], ["O", 0.7879, 0.885, 0.5322], ["O", 0.9683, 0.0761, 0.8078], ["O", 0.1578, 0.8359, 0.7821], ["O", 0.1338, 0.6209, 0.4374], ["O", 0.2408, 0.3478, 0.5266], ["O", 0.6566, 0.3311, 0.4786], ["O", 0.3573, 0.0712, 0.6066], ["O", 0.5088, 0.3313, 0.7489], ["O", 0.5075, 0.5897, 0.6862], ["La", 0.5612, 0.4754, 0.905], ["O", 0.9989, 0.1117, 0.6537], ["La", 0.7535, 0.9384, 0.829], ["O", 0.2754, 0.8454, 0.6912], ["O", 0.621, 0.1205, 0.4406], ["La", 0.2658, 0.9992, 0.4661], ["O", 0.0147, 0.7619, 0.7019], ["O", 0.4172, 0.1084, 0.8861], ["La", 0.3802, 0.9011, 0.8998], ["O", 0.1601, 0.9529, 0.8747], ["O", 0.7332, 0.5406, 0.9539], ["La", 0.4881, 0.2618, 0.8233], ["La", 0.1356, 0.5485, 0.5214], ["La", 0.6651, 0.0385, 0.5202], ["O", 0.0668, 0.5822, 0.7949], ["O", 0.0379, 0.2186, 0.958], ["O", 0.4121, 0.0971, 0.7806], ["O", 0.0312, 0.6884, 0.5564], ["La", 0.3592, 0.9036, 0.7564], ["La", 0.3111, 0.4602, 0.6439], ["O", 0.6486, 0.5929, 0.7668], ["Hf", 0.4801, 0.5159, 0.7428], ["O", 0.8817, 0.3782, 0.9852], ["O", 0.9775, 0.4636, 0.4645], ["La", 0.8136, 0.008, 0.6479], ["O", 0.8348, 0.1093, 0.8878], ["La", 0.8449, 0.2457, 0.837], ["O", 0.787, 0.9655, 0.7228], ["La", 0.8291, 0.5901, 0.81], ["O", 0.8879, 0.8451, 0.8802], ["La", 0.282, 0.2446, 0.927], ["O", 0.4935, 0.837, 0.5649], ["O", 0.5279, 0.8994, 0.7112], ["La", 0.0133, 0.4462, 0.9151], ["La", 0.7387, 0.7689, 0.926], ["O", 0.8807, 0.4487, 0.8591], ["La", 0.0027, 0.3171, 0.6186], ["O", 0.1161, 0.593, 0.8828], ["La", 0.015, 0.9024, 0.5456], ["O", 0.6414, 0.5861, 0.5346], ["O", 0.6933, 0.1746, 0.6731], ["La", 0.3006, 0.2497, 0.7338], ["O", 0.4265, 0.3272, 0.5842], ["O", 0.7753, 0.9742, 0.9596], ["O", 0.6752, 0.8, 0.6468], ["O", 0.1086, 0.618, 0.9855], ["Hf", 0.269, 0.2119, 0.567], ["O", 0.3783, 0.7413, 0.8534], ["O", 0.8173, 0.1701, 0.4816], ["O", 0.648, 0.3064, 0.8754], ["La", 0.1691, 0.1124, 0.823], ["La", 0.2047, 0.0402, 0.6597], ["O", 0.3487, 0.5854, 0.5204], ["La", 0.6906, 0.7751, 0.7234], ["O", 0.6825, 0.144, 0.8047], ["O", 0.6256, 0.1242, 0.9923], ["O", 0.1897, 0.8928, 0.6037], ["O", 0.9897, 0.3854, 0.5521], ["La", 0.9911, 0.0003, 0.9253], ["O", 0.8709, 0.8749, 0.4349], ["O", 0.238, 0.438, 0.9574], ["La", 0.6057, 0.1091, 0.7335], ["O", 0.6804, 0.08, 0.5877], ["La", 0.2435, 0.4781, 0.838], ["O", 0.2951, 0.6488, 0.6246], ["O", 0.2223, 0.0279, 0.9548], ["O", 0.2011, 0.2101, 0.455], ["O", 0.3791, 0.8775, 0.9829], ["La", 0.4476, 0.7744, 0.6538], ["Hf", 0.3346, 0.9301, 0.5657], ["La", 0.0725, 0.7702, 0.8445], ["O", 0.9598, 0.7976, 0.9599], ["O", 0.5303, 0.5414, 0.4568], ["La", 0.0823, 0.7146, 0.6321], ["O", 0.1028, 0.1313, 0.554], ["La", 0.4529, 0.4112, 0.5164], ["O", 0.4954, 0.2876, 0.957], ["La", 0.6327, 0.1221, 0.9146], ["O", 0.4959, 0.947, 0.4663], ["O", 0.2043, 0.2665, 0.6238], ["La", 0.9954, 0.9412, 0.7457], ["La", 0.5352, 0.1862, 0.6274], ["O", 0.3612, 0.0851, 0.5283], ["O", 0.2258, 0.8734, 0.5206], ["O", 0.5269, 0.7189, 0.9514], ["La", 0.1645, 0.6524, 0.7383], ["O", 0.1741, 0.0719, 0.7394], ["O", 0.3764, 0.3745, 0.4355], ["La", 0.4842, 0.7303, 0.4944], ["O", 0.591, 0.8363, 0.7932], ["O", 0.0392, 0.0109, 0.469], ["Hf", 0.5158, 0.6826, 0.8182], ["O", 0.4152, 0.1449, 0.6864], ["O", 0.3022, 0.4695, 0.7193], ["La", 0.7506, 0.526, 0.481], ["O", 0.3915, 0.6753, 0.7651], ["O", 0.6573, 0.6433, 0.8602], ["O", 0.1248, 0.2961, 0.876], ["O", 0.0926, 0.4915, 0.6452], ["O", 0.8761, 0.7903, 0.7938], ["O", 0.386, 0.3816, 0.8831], ["La", 0.7306, 0.749, 0.5818], ["O", 0.266, 0.2947, 0.8026], ["O", 0.6127, 0.9189, 0.8904], ["O", 0.6979, 0.7237, 0.4594]]}, "structure_after_r2scan": {"lattice_angstrom": [[10.88, 0.0, 0.0], [0.0, 10.88, 0.0], [0.0, 0.0, 32.376]], "sites_fractional": [["Si", 0.9651, 0.9862, 0.4213], ["Si", 0.2705, 0.2763, 0.4155], ["Si", 0.0266, 0.5253, 0.4181], ["Si", 0.2347, 0.7266, 0.4127], ["Si", 0.5302, 0.0138, 0.4206], ["Si", 0.6825, 0.2565, 0.4474], ["Si", 0.4752, 0.4822, 0.4152], ["Si", 0.7731, 0.7655, 0.4219], ["Si", 0.123, 0.376, 0.3757], ["Si", 0.3821, 0.1237, 0.3786], ["Si", 0.1172, 0.8792, 0.3789], ["Si", 0.3724, 0.6199, 0.3721], ["Si", 0.6327, 0.3693, 0.3849], ["Si", 0.8627, 0.1354, 0.3803], ["Si", 0.6326, 0.8731, 0.3784], ["Si", 0.8786, 0.6279, 0.3784], ["Si", 0.9956, 0.243, 0.3364], ["Si", 0.25, 0.0002, 0.3369], ["Si", 0.0001, 0.7515, 0.3352], ["Si", 0.2465, 0.4963, 0.3329], ["Si", 0.5078, 0.2517, 0.3376], ["Si", 0.7555, 0.0032, 0.3361], ["Si", 0.5028, 0.7525, 0.3358], ["Si", 0.7508, 0.4971, 0.3386], ["Si", 0.125, 0.125, 0.294], ["Si", 0.375, 0.375, 0.294], ["Si", 0.125, 0.625, 0.294], ["Si", 0.375, 0.875, 0.294], ["Si", 0.625, 0.125, 0.294], ["Si", 0.875, 0.375, 0.294], ["Si", 0.625, 0.625, 0.294], ["Si", 0.875, 0.875, 0.294], ["Si", 0.0, 0.0, 0.252], ["Si", 0.25, 0.25, 0.252], ["Si", 0.0, 0.5, 0.252], ["Si", 0.25, 0.75, 0.252], ["Si", 0.5, 0.0, 0.252], ["Si", 0.75, 0.25, 0.252], ["Si", 0.5, 0.5, 0.252], ["Si", 0.75, 0.75, 0.252], ["Si", 0.125, 0.375, 0.21], ["Si", 0.375, 0.125, 0.21], ["Si", 0.125, 0.875, 0.21], ["Si", 0.375, 0.625, 0.21], ["Si", 0.625, 0.375, 0.21], ["Si", 0.875, 0.125, 0.21], ["Si", 0.625, 0.875, 0.21], ["Si", 0.875, 0.625, 0.21], ["Si", 0.0, 0.25, 0.168], ["Si", 0.25, 0.0, 0.168], ["Si", 0.0, 0.75, 0.168], ["Si", 0.25, 0.5, 0.168], ["Si", 0.5, 0.25, 0.168], ["Si", 0.75, 0.0, 0.168], ["Si", 0.5, 0.75, 0.168], ["Si", 0.75, 0.5, 0.168], ["Si", 0.125, 0.125, 0.126], ["Si", 0.375, 0.375, 0.126], ["Si", 0.125, 0.625, 0.126], ["Si", 0.375, 0.875, 0.126], ["Si", 0.625, 0.125, 0.126], ["Si", 0.875, 0.375, 0.126], ["Si", 0.625, 0.625, 0.126], ["Si", 0.875, 0.875, 0.126], ["Si", 0.0015, 0.9996, 0.0834], ["Si", 0.2478, 0.2513, 0.0839], ["Si", 0.9959, 0.5035, 0.0854], ["Si", 0.2492, 0.7501, 0.0839], ["Si", 0.4981, 0.0004, 0.0841], ["Si", 0.7485, 0.2535, 0.0849], ["Si", 0.4966, 0.504, 0.0825], ["Si", 0.747, 0.7511, 0.0836], ["Si", 0.1179, 0.377, 0.0443], ["Si", 0.373, 0.1271, 0.0418], ["Si", 0.1269, 0.8748, 0.0408], ["Si", 0.3648, 0.6233, 0.0392], ["Si", 0.6298, 0.3839, 0.0418], ["Si", 0.8727, 0.1265, 0.0438], ["Si", 0.6165, 0.8694, 0.0412], ["Si", 0.8754, 0.6304, 0.0421], ["Si", 0.9778, 0.2698, 0.0024], ["Si", 0.2719, 0.9807, 0.9996], ["Si", 0.014, 0.7374, 0.9987], ["Si", 0.2108, 0.5186, 0.9997], ["Si", 0.5209, 0.2388, 0.0042], ["Si", 0.7262, 0.02, 0.0052], ["Si", 0.4721, 0.7634, 0.9974], ["Si", 0.7763, 0.488, 0.9988], ["O", 0.3169, 0.7857, 0.4488], ["La", 0.0137, 0.2633, 0.4923], ["O", 0.8881, 0.8692, 0.6037], ["O", 0.4265, 0.516, 0.8094], ["O", 0.7547, 0.9218, 0.5281], ["O", 0.9446, 0.09, 0.8052], ["O", 0.1419, 0.8759, 0.7834], ["O", 0.1347, 0.6267, 0.4342], ["O", 0.2055, 0.3693, 0.5292], ["O", 0.6011, 0.3099, 0.4875], ["O", 0.336, 0.078, 0.6044], ["O", 0.4968, 0.3525, 0.7475], ["O", 0.5221, 0.6312, 0.6925], ["La", 0.5397, 0.4813, 0.9137], ["O", 0.9742, 0.1263, 0.6496], ["La", 0.742, 0.9557, 0.8267], ["O", 0.2619, 0.8684, 0.6928], ["O", 0.6247, 0.1196, 0.4382], ["La", 0.2517, 0.999, 0.4637], ["O", 0.0055, 0.7811, 0.6973], ["O", 0.4051, 0.1206, 0.885], ["La", 0.3665, 0.9174, 0.8998], ["O", 0.1362, 0.9729, 0.8767], ["O", 0.739, 0.5444, 0.9539], ["La", 0.4739, 0.2821, 0.824], ["La", 0.1275, 0.5877, 0.5168], ["La", 0.618, 0.0686, 0.5212], ["O", 0.0839, 0.6129, 0.7957], ["O", 0.0327, 0.2153, 0.9597], ["O", 0.3999, 0.1222, 0.7798], ["O", 0.999, 0.7077, 0.5494], ["La", 0.3498, 0.9289, 0.7565], ["La", 0.2738, 0.4738, 0.6377], ["O", 0.6271, 0.6119, 0.7733], ["Hf", 0.4664, 0.5372, 0.7427], ["O", 0.8795, 0.3793, 0.9865], ["O", 0.9776, 0.4793, 0.4634], ["La", 0.7857, 0.0261, 0.6466], ["O", 0.8261, 0.1079, 0.8871], ["La", 0.8318, 0.2628, 0.8393], ["O", 0.7682, 0.9909, 0.7205], ["La", 0.7948, 0.6288, 0.8205], ["O", 0.853, 0.803, 0.8703], ["La", 0.2666, 0.2536, 0.9253], ["O", 0.4752, 0.8552, 0.5593], ["O", 0.5168, 0.9247, 0.7126], ["La", 0.9966, 0.4698, 0.9165], ["La", 0.7221, 0.7764, 0.9262], ["O", 0.872, 0.4665, 0.8578], ["La", 0.9769, 0.3165, 0.6086], ["O", 0.1054, 0.6085, 0.8853], ["La", 0.9834, 0.9246, 0.5416], ["O", 0.6307, 0.5943, 0.5399], ["O", 0.6704, 0.1983, 0.6718], ["La", 0.2862, 0.2738, 0.7337], ["O", 0.3989, 0.3372, 0.5819], ["O", 0.7716, 0.9783, 0.9595], ["O", 0.6523, 0.8289, 0.6443], ["O", 0.1047, 0.6208, 0.9848], ["Hf", 0.2473, 0.2214, 0.5658], ["O", 0.3437, 0.7665, 0.8512], ["O", 0.8114, 0.2329, 0.4712], ["O", 0.6374, 0.3187, 0.8786], ["La", 0.1486, 0.1137, 0.8176], ["La", 0.1819, 0.0574, 0.6588], ["O", 0.3382, 0.6089, 0.5183], ["La", 0.674, 0.7901, 0.726], ["O", 0.6682, 0.1645, 0.806], ["O", 0.6222, 0.1276, 0.9922], ["O", 0.1626, 0.9066, 0.6016], ["O", 0.919, 0.3955, 0.5434], ["La", 0.9863, 0.0154, 0.9283], ["O", 0.8729, 0.8726, 0.435], ["O", 0.2436, 0.4471, 0.9578], ["La", 0.5942, 0.1343, 0.7335], ["O", 0.6504, 0.0997, 0.5886], ["La", 0.2176, 0.4843, 0.838], ["O", 0.2743, 0.6692, 0.6258], ["O", 0.222, 0.0321, 0.9557], ["O", 0.2073, 0.2158, 0.4556], ["O", 0.3766, 0.8775, 0.9828], ["La", 0.4335, 0.7947, 0.6562], ["Hf", 0.309, 0.9358, 0.5638], ["La", 0.0741, 0.7803, 0.8441], ["O", 0.9559, 0.8009, 0.958], ["O", 0.5231, 0.5437, 0.4579], ["La", 0.054, 0.7314, 0.6275], ["O", 0.072, 0.157, 0.5539], ["La", 0.4243, 0.4233, 0.5147], ["O", 0.4837, 0.2871, 0.9582], ["La", 0.6221, 0.1297, 0.9143], ["O", 0.4843, 0.9581, 0.4652], ["O", 0.182, 0.2719, 0.6223], ["La", 0.9734, 0.9594, 0.7418], ["La", 0.5085, 0.204, 0.6284], ["O", 0.334, 0.0912, 0.5265], ["O", 0.1967, 0.8814, 0.5185], ["O", 0.5194, 0.7063, 0.9541], ["La", 0.1615, 0.6819, 0.7357], ["O", 0.1515, 0.1018, 0.7374], ["O", 0.3687, 0.3823, 0.4332], ["La", 0.4966, 0.735, 0.4919], ["O", 0.5711, 0.8509, 0.7977], ["O", 0.024, 0.0326, 0.4656], ["Hf", 0.486, 0.6968, 0.8194], ["O", 0.3882, 0.16, 0.6856], ["O", 0.2929, 0.4956, 0.7136], ["La", 0.7635, 0.4967, 0.4999], ["O", 0.3774, 0.7026, 0.7628], ["O", 0.6132, 0.6454, 0.8651], ["O", 0.1046, 0.3193, 0.8797], ["O", 0.0663, 0.504, 0.6307], ["O", 0.8436, 0.8108, 0.7826], ["O", 0.3762, 0.3926, 0.8826], ["La", 0.7035, 0.7788, 0.5792], ["O", 0.2387, 0.3019, 0.8025], ["O", 0.5939, 0.9267, 0.8935], ["O", 0.7211, 0.6989, 0.4628]]}, "definitions": "The barrier for holes is the channel's valence edge less the insulator's, and that for electrons is the insulator's conduction edge less the channel's. By our own rule, the glass's valence edge passes over one filled level for every 20 anions, which in oxides usually puts it 0.2 to 0.7 eV under the highest, and with nitrogen can put it further. Its conduction edge passes over up to as many empty levels that are spread over fewer than ten atoms.", "run_times": ["r²SCAN and HSE06 on the channel's crystal in our DFT code (8 atoms): 26 s on 16 vCPUs (Intel Xeon).", "melt, quench and vibrations of the glass with PET-MAD, 6 runs (92 atoms): 702 to 2,034 s each on 4 vCPUs (AMD EPYC, Intel Xeon).", "r²SCAN relaxation of the glass in our DFT code, 6 runs (92 atoms): 170 to 773 s each on 16 vCPUs (AMD EPYC, Intel Xeon).", "levels of the glass in our DFT code, once with HSE06 and twice with dielectric-dependent PBE0, 6 runs (92 atoms): 469 to 843 s each on 16 vCPUs (AMD EPYC, Intel Xeon).", "melt and quench of the insulator on the channel with PET-MAD, 10 runs (206 atoms): 466 to 1,811 s each on 16 vCPUs (AMD EPYC, Intel Xeon).", "r²SCAN relaxation of the stack in our DFT code, 10 runs (206 atoms): 131 to 297 s each on 16 vCPUs (AMD EPYC, Intel Xeon)."]}